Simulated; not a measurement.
{"film": "amorphous In–Zn oxide (In:Zn = 1:2)", "defect": "one added H", "method": "Plane-wave PAW DFT in VASP 6.6.1, with the potentials In_d, Ga_d_GW, Zn, O and H, at 450 eV, in a periodic amorphous cell of about 72 metal atoms, made self-consistent at the one k-point (¼, ¼, ¼). Each run begins with a rough one in PBEsol, which in a charged cell gives a BRMIX warning, as it starts from neutral atoms. Every run is a single point at a structure that r²SCAN relaxed in our DFT code, in a cell that a learned potential had quenched. A defect's structure is a minimum from a search about one site. It needn't be the lowest there, nor its charge the stable one. The cell has one defect for about 100 O, and a uniform background cancels any charge. Its O are matched to the perfect film's by the least movement, which also names any vacant site, and a distance from the defect is from the nearest of that site and its H. r²SCAN and LAK are meta-GGAs, and HSE06 is a screened hybrid. A shift is a core electron's binding energy, as XPS sees it, less its element's mean in the perfect cell. An initial-state shift has no hole, and is that of the depth of r²SCAN's 1s level, for the metals too. A shift with the hole comes from the cost in total energy of taking an electron from one atom's O 1s, In 3d, Ga 2p or Zn 2p shell and out of the cell, while the valence electrons relax, without spin, and the atoms and the other core electrons are held. That cost less the 1s level's depth is set against its mean over eight O, or two atoms of that metal, drawn at random from the perfect cell, and the difference is added to the initial-state shift. A defect's cell is aligned with the perfect one on the levels of the half of the atoms that lie furthest from the defect. The atoms described are any hydroxyl's O, the nearest metal to any H on metal and, where electrons are trapped, the nearby metal or pair of metals whose spheres gain most s electrons in r²SCAN. Beside an H, those must also match the metals that hold the electrons in our DFT code. If that leaves no O or no metal, the most changed one is added, which is that within 4 Å whose 1s level the defect moves most, up or down. In, Ga and Zn count as bonded to O within 2.65, 2.35 and 2.5 Å, and to H within 2.45, 2.2 and 2.25, and H to O within 1.3.", "film's_making": "The film is modelled by 7 cubic, periodic and stoichiometric cells of 156 atoms, with no surface and no hydrogen of their own. A learned potential cooled each from a melt, at 10 K/ps from 1,900 to 700 K, at no pressure. 1 more of this film's cells was dropped for beginning to crystallise. r²SCAN relaxed the cells to zero pressure, though a cube keeps a shear stress of about 1 GPa, and aged them: it put a vacancy (neutral, and +2) or a proton at each O, or a hydride beside each metal atom, relaxed, undid that and relaxed again, and kept any form that was over 0.04 eV lower with no O–O or metal–metal bond. A wider search can still find lower ones. A sputtered or ALD film isn't made so, and its structure may differ.", "known_errors": "An initial-state shift can have the wrong sign beside a defect: in our first 450 or so defects, r²SCAN's hole added 0.4 to 1.0 eV at a hydroxyl, and took 0.3 to 1.0 eV from a metal with trapped electrons, 0.2 ± 0.1 from a hydride's metal and 0.1 ± 0.2 from an O beside a vacancy. Beside a charged defect that was alone, with no free carriers, the shifts would be roughly 0.2 eV higher for each positive charge and lower for each negative one, which can be 100% of them, and that isn't added. The few drawn atoms leave the zero of the shifts with a hole unsure by about 0.04 eV, or 8% of a shift of 0.5 eV. In five defects' cells, a cutoff of 600 eV or four k-points moved r²SCAN's shifts by at most 0.01 eV, or 2% of their mean size. Between gases, such shifts were within about 5% of those of PySCF with all electrons, though each metal had only two or three gases. No larger cell was tried, and no second code has repeated a film.", "lab_check": "Against hydroxyls' measured O 1s shifts in eight crystalline hydroxides and oxyhydroxides, r²SCAN's were 14% (0.16 eV) off on average, mostly too small, which passes our bar of 25%. LAK's and HSE06's were 12% off. In amorphous InGaZnO₄, ZnGa₂O₄ and ZnAl₂O₄, seven separations of O 1s from a metal's line, less the same in that metal's own oxide, were 92% (0.23 eV) off in r²SCAN, which misses that bar, though the sources themselves scatter by 0.1 to 0.3 eV. The shifts of metal–metal bonds in GaSe and InSe had the right sign and were 33% too small, but are too few for a test. No shift at a vacancy or a hydride was checked.", "series": "XPS shifts: added H atoms in amorphous In–Zn oxide (In:Zn = 1:2)", "cell": {"name": "cell 7, site 108", "atoms_with_no_defect": "In24 Zn48 O84", "side_Å": 12.44, "film's_density_g/cm³": 6.17}, "charge": "−1", "hydrogen_is": "a hydroxyl", "atoms_within_4_Å_of_the_defect_or_described_below,_by_their_numbers_in_this_cell,_xyz_in_Å": "H 156: 0.00 0.00 0.00; O 82: 0.71 0.59 0.28; Zn 30: 0.25 2.57 0.60; In 20: 1.99 -0.28 1.76; O 128: -1.38 -0.65 -2.27; Zn 48: -2.22 -1.48 -0.75; O 108: -2.45 1.51 -0.15; O 129: 0.68 -1.84 2.18; O 112: 0.62 -2.62 -1.21; Zn 68: -1.99 1.21 -1.99; Zn 44: 2.31 -1.73 -1.04; O 114: -2.40 -1.76 1.20; Zn 62: -2.30 1.32 1.87; Zn 46: -1.17 -1.51 2.72; Zn 60: 0.53 -3.21 0.80; Zn 43: 0.07 -1.85 -3.01; O 141: -0.75 2.66 2.27; O 104: 3.29 -0.11 -1.40; O 118: 2.11 2.99 0.39; O 89: -1.58 0.26 3.33; O 88: 1.31 2.88 -2.17; O 132: 3.44 -1.68 0.71; Zn 51: 0.58 1.69 -3.52; O 137: 1.11 -0.27 -3.78; In 8: 3.09 2.12 -1.32; In 15: 5.83 3.15 -0.78", "about_this_form": ["In r²SCAN this form's highest filled level lies over the conduction edge or within 0.3 eV of it, so in a larger cell the band may take its electrons.", "The perfect film here is a lower form of the cell, to which the search for this defect led, though the drawn atoms are the first form's.", "Its H is bonded as at charge +1, and metals nearby trap the two further electrons. Except in Ga-rich films with no In, such forms nearly always lie over their site's form at +1 in HSE06, even with the Fermi level at the conduction edge.", "The film doesn't go back once this defect is undone, so its changes include a lasting rearrangement."], "atoms": [{"line": "O 1s of atom 82", "is": "a hydroxyl's O", "neighbours_(and_how_many_O_each_metal_has)": "Zn at 2.05 Å (4 O), In at 2.14 Å (5 O); H at 0.965 Å", "from_the_defect_Å": 0.97, "in_the_perfect_film": "Zn at 1.94 Å (4 O), In at 2.11 Å (5 O), In at 2.12 Å (5 O)", "moved_from_there_Å": 0.54, "initial-state_shift_in_r²SCAN_eV": 0.68, "of_which_the_change_from_the_perfect_film_eV": 0.69, "shift_with_the_hole_eV": {"r²SCAN": 1.52, "LAK": 1.69, "HSE06": 1.56}}, {"line": "In 3d of atom 8", "is": "a metal with a share of the trapped electrons", "neighbours": "O at 2.11, 2.16, 2.24 and 2.26 Å; nearest metal In at 2.98 Å", "from_the_defect_Å": 3.97, "in_the_perfect_film": "O at 2.05, 2.10, 2.12, 2.12 and 2.23 Å; nearest metal Zn at 3.02 Å", "moved_from_there_Å": 0.72, "s_electrons_gained_in_r²SCAN": 0.11, "initial-state_shift_in_r²SCAN_eV": 0.12, "of_which_the_change_from_the_perfect_film_eV": 0.16, "shift_with_the_hole_eV": {"r²SCAN": -0.39, "LAK": -0.47, "HSE06": -0.48}}, {"line": "In 3d of atom 15", "is": "a metal with a share of the trapped electrons", "neighbours": "O at 2.19, 2.20, 2.21, 2.26 and 2.28 Å; nearest metal Zn at 2.82 Å", "from_the_defect_Å": 6.67, "in_the_perfect_film": "O at 2.15, 2.15, 2.16, 2.20, 2.25 and 2.26 Å; nearest metal Zn at 2.92 Å", "moved_from_there_Å": 0.08, "s_electrons_gained_in_r²SCAN": 0.1, "initial-state_shift_in_r²SCAN_eV": 0.1, "of_which_the_change_from_the_perfect_film_eV": 0.06, "shift_with_the_hole_eV": {"r²SCAN": -0.33, "LAK": -0.41, "HSE06": -0.44}}], "other_atoms_within_4_Å": {"columns": "the atom (and its neighbours), its distance from the defect in Å, its initial-state shift in r²SCAN, and the change in that from the perfect film, in eV", "rows": ["Zn 30 (4 O) 2.65 -0.34 -0.17", "In 20 (5 O) 2.67 0.25 0.03", "O 128 (InZn3) 2.73 0.07 -0.04", "Zn 48 (4 O) 2.77 -0.05 -0.14", "O 108 (Zn4) 2.88 0.02 0.01", "O 129 (InZn3) 2.93 0.15 -0.07", "O 112 (InZn3, was InZn4) 2.95 0.32 -0.25", "Zn 68 (4 O) 3.06 0.26 0.06", "Zn 44 (4 O) 3.07 0.68 0.05", "O 114 (InZn3) 3.21 -0.18 -0.19", "Zn 62 (4 O, was 5 O) 3.25 0.15 0.46", "Zn 46 (4 O) 3.32 -0.58 0.01", "Zn 60 (4 O) 3.36 -0.12 -0.13", "Zn 43 (4 O, was 5 O) 3.53 0.27 -0.24", "O 141 (Zn4) 3.57 -0.43 -0.05", "O 104 (In2Zn2) 3.58 0.42 0.09", "O 118 (InZn3, was In2Zn2) 3.69 -0.47 -0.62", "O 89 (InZn3) 3.69 -0.22 0.31", "O 88 (In2Zn2) 3.83 -0.40 -0.45", "O 132 (In2Zn3) 3.89 0.33 0.01", "Zn 51 (4 O) 3.94 -0.13 -0.37", "O 137 (InZn3) 3.95 0.23 -0.23"]}, "initial-state_shifts_in_r²SCAN_of_the_cell's_83_O_other_than_a_hydroxyl's": {"mean_change_from_the_perfect_film_of_the_12_within_4_Å_eV": -0.12, "greatest_eV": {"here": 0.54, "at_the_same_sites_in_the_perfect_film": 0.56}, "number_over_+0.8_eV": {"here": 0, "at_the_same_sites_in_the_perfect_film": 0}}, "rough_addition_to_the_shifts_beside_the_defect_if_it_were_alone,_with_no_background_or_free_carriers,_as_a_point_charge_in_the_film's_calculated_static_permittivity_eV": -0.2, "mean_seconds_for_one_hole_on_16_vCPUs,_with_the_last_two_starting_from_r²SCAN's_orbitals": {"the start in PBEsol": 231, "r²SCAN": 427, "LAK": 401, "HSE06": 2318}, "run_times": ["r²SCAN ground state, with core levels and field gradients, in VASP, 2 runs (156 to 157 atoms): 421 to 519 s each on 16 vCPUs (AMD EPYC, Intel Xeon).", "single points with a core hole in r²SCAN, then LAK, then HSE06, in VASP, 3 runs (157 atoms): 2,992 to 3,874 s each on 16 vCPUs (AMD EPYC).", "LAK ground state, with core levels and field gradients, in VASP (157 atoms): 561 s on 16 vCPUs (AMD EPYC).", "HSE06 ground state, with core levels and field gradients, in VASP (157 atoms): 2,027 s on 16 vCPUs (AMD EPYC)."]}